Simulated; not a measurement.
{"formula": "Sr2MnGaTe5", "space_group": "Cmc2_1", "property": "electric field gradients and quadrupole couplings", "method": {"name": "r²SCAN+rVV10", "program": "dft", "known_error": "In our tests on 74 crystals, none a known magnet or with a U, 83 quadrupole couplings lay typically 10% from the measured ones, but small ones can be far off, and in four salts with nearly degenerate d orbitals Fe's Mössbauer splittings were mostly 1.6 to 3 times too large."}, "notes": ["The gradients are for atoms at rest. Vzz is the tensor's principal value of largest size. A coupling is the size of eQVzz/h, for the isotope's tabulated quadrupole moment Q (Stone, IAEA, INDC(NDS)-0833, 2021). A site's number counts its element's sites in the structure's order.", "Spin–orbit coupling is left out, which can move the gradients at and beside Te. In our tests it moved some heavy elements' by next to nothing, and Bi's in Bi₂Se₃ by over half.", "The gradients are those of the magnetic state, whose order, uneven filling of the orbitals or slight distortion can give a site a gradient or an asymmetry that the structure's symmetry forbids. Where it makes a site's atoms differ, the largest is given. An NQR line leaves out the hyperfine field of that order, which would split it.", "The remaining notes are on the crystal's structure and ground state.", "r²SCAN+rVV10 can give a metal moments that are too large, or that the real one lacks, and can choose the wrong order."], "caution": "Some of these results are doubtful; see the notes after them.", "values": {"sites": {"Sr1": {"Vzz_1e21_V_per_m2": 4.02, "asymmetry": 0.89, "isotope": "87Sr", "quadrupole_coupling_size_MHz": 29.6, "highest_NQR_line_MHz": 4.61}, "Sr2": {"Vzz_1e21_V_per_m2": 2.78, "asymmetry": 0.24, "isotope": "87Sr", "quadrupole_coupling_size_MHz": 20.5, "highest_NQR_line_MHz": 3.4}, "Mn": {"Vzz_1e21_V_per_m2": 1.53, "asymmetry": 0.23, "isotope": "55Mn", "quadrupole_coupling_size_MHz": 12.2, "highest_NQR_line_MHz": 3.62}, "Ga": {"Vzz_1e21_V_per_m2": -2.51, "asymmetry": 0.86, "Vzz_axis": "towards a neighbouring Te", "isotope": "69Ga", "quadrupole_coupling_size_MHz": 10.4, "highest_NQR_line_MHz": 5.79}, "Te1": {"Vzz_1e21_V_per_m2": -36.2, "asymmetry": 0.75}, "Te2": {"Vzz_1e21_V_per_m2": -23.6, "asymmetry": 0.4}, "Te3": {"Vzz_1e21_V_per_m2": -7.24, "asymmetry": 0.85}, "Te4": {"Vzz_1e21_V_per_m2": -11.1, "asymmetry": 0.74}, "Te5": {"Vzz_1e21_V_per_m2": 34.8, "asymmetry": 0.28}}}, "structure": {"cell": {"a": 4.248, "b": 20.368, "c": 13.264}, "sites": [["Sr", "4a", 0, 0.1109, 0], ["Sr", "4a", 0, 0.1178, 0.3648], ["Mn", "4a", 0, 0.2279, 0.631], ["Ga", "4a", 0, 0.4301, 0.2139], ["Te", "4a", 0, 0.0459, 0.6024], ["Te", "4a", 0, 0.2772, 0.9928], ["Te", "4a", 0, 0.3032, 0.2614], ["Te", "4a", 0, 0.3593, 0.678], ["Te", "4a", 0, 0.4894, 0.385]], "relaxed_in": "r²SCAN+rVV10", "starting_structure": "a calculated one from the Alexandria database"}, "ground_state": {"method": "r²SCAN+rVV10", "program": "dft", "energy_above_hull_meV_per_atom": 70, "magnetic_order": "ferromagnetic", "kind_of_order_is_decided_in_this_method": false}, "notes_on_the_results": {"notes": ["By Löwdin's projections, Ga's p orbital along the axis of Vzz holds 0.66 electrons, and the two across it 0.64 each on average. These counts move charge from anions to cations, so they compare only between sites with like neighbours, and to about 0.03 electron. In our tests an imbalance of under 0.2 electron followed the gradient poorly.", "At Sr1, Sr2, Mn, Te1, Te2, Te3, Te4 and Te5, a coarser mesh of k-points may change the gradient by up to a quarter, or by 0.04 × 10²¹ V/m² where it is small.", "Where the asymmetry is near 1, Vzz's sign and axis say little.", "The remaining notes are on the crystal's structure and ground state.", "The magnetic order is undecided, since the lowest states are too close to rank with confidence."]}, "run_times": {"this_property": ["r²SCAN+rVV10 single point with electric field gradients, 2 runs (18 atoms, spin-polarised): 97 s (160 k-points) and 5.0 min (432 k-points) on 16 vCPUs (AMD EPYC).", "r²SCAN+rVV10 single point (18 atoms, 160 k-points, spin-polarised): 3.1 min on 16 vCPUs (AMD EPYC).", "Together these used 2.6 vCPU-hours."]}}